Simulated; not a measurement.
{"formula": "KMo2Br11", "space_group": "P-1", "property": "relaxed structure and formation energy", "method": {"name": "r²SCAN+U+rVV10 (U = 2.7 eV on Mo)", "program": "dft", "known_error": "On oxides and halides with a U in our tests, it missed measured formation enthalpies by 0.03 eV per atom and volumes by 2% on average. Its competing phases and elements may have used any of our builds. Put on one zero, their energies agreed within 0.13 meV per atom in nine of ten, but about one magnetic run in fifty ended in another state."}, "notes": ["The hull is built from a list of measured and predicted phases of these elements, in the same method. Most of those were relaxed by a learned potential and then loosely by DFT, which in a few left the potential's cell as it was.", "The energies of the metals with a U, and of O₂, F₂ and Cl₂, each have a shift that is fitted to measured formation enthalpies.", "A label such as Mo1 counts that element's sites, in the structure's order.", "The formation energy is relative to bcc K, Mo's fitted energy and solid Br₂.", "r²SCAN+U+rVV10 can choose the wrong magnetic order, or give one to a crystal that really has none."], "caution": "Some of these results are doubtful; see the notes after them.", "structure": {"cell": {"a": 6.917, "b": 7.103, "c": 17.604, "alpha": 78.51, "beta": 77.35, "gamma": 83.08}, "sites": [["K", "2i", 0.2498, 0.2381, 0.0145], ["Mo", "2i", 0.1545, 0.6732, 0.1683], ["Mo", "2i", 0.3357, 0.8315, 0.59], ["Br", "2i", -0.0053, 0.8711, 0.6628], ["Br", "2i", 0.0645, 0.0181, 0.8374], ["Br", "2i", 0.1242, 0.5082, 0.8409], ["Br", "2i", 0.0697, 0.6205, 0.3159], ["Br", "2i", 0.2305, 0.7114, 0.4844], ["Br", "2i", 0.2418, 0.7313, 0.0116], ["Br", "2i", 0.2973, 0.1818, 0.4994], ["Br", "2i", 0.3783, 0.3657, 0.1728], ["Br", "2i", 0.4116, 0.5126, 0.6613], ["Br", "2i", 0.4515, 0.8596, 0.1563], ["Br", "2i", 0.4643, 0.998, 0.6744]], "relaxed_in": "r²SCAN+U+rVV10 (U = 2.7 eV on Mo)", "before_relaxation": {"source": "a guess, made by putting other elements into another crystal's structure, and relaxing or resizing it with learned potentials", "space_group": "P-1", "cell": {"a": 7.199, "b": 7.299, "c": 18.022, "alpha": 79.15, "beta": 78.96, "gamma": 86.79}, "sites": [["K", "2i", 0.244, 0.2439, 0.0028], ["Mo", "2i", 0.1773, 0.6707, 0.1553], ["Mo", "2i", 0.3347, 0.8266, 0.5901], ["Br", "2i", 0.0187, 0.8776, 0.6559], ["Br", "2i", 0.0418, 0.05, 0.869], ["Br", "2i", 0.0842, 0.5323, 0.8509], ["Br", "2i", 0.0897, 0.6522, 0.2926], ["Br", "2i", 0.2297, 0.7086, 0.4873], ["Br", "2i", 0.2694, 0.7035, 0.0064], ["Br", "2i", 0.3191, 0.1669, 0.4997], ["Br", "2i", 0.3959, 0.3992, 0.166], ["Br", "2i", 0.4047, 0.5231, 0.6577], ["Br", "2i", 0.4415, 0.8914, 0.1436], ["Br", "2i", 0.4826, 0.9866, 0.6699]]}}, "values": {"formation_energy_eV_per_atom": -0.698, "energy_above_hull_meV_per_atom": 109, "band_gap_eV": 0.12, "gap_is_direct": false, "least_direct_gap_eV": 0.19, "density_g_per_cm3": 4.47, "volume_Å3_per_atom": 29.44, "magnetic_order": "ferromagnetic", "kind_of_order_is_decided_in_this_method": false, "net_moment_μB_per_formula_unit": 2.0, "dimensions_of_bonding": 2, "is_polar": false, "nearest_neighbours_Å": {"Mo–Br": 2.42, "K–Br": 3.38}, "neighbours": {"K": "10 Br at 3.38 to 3.77 Å [1 more Br at 4.24 Å]", "Mo1 and Mo2": "6 Br at 2.42 to 2.69 Å [MoBr₆ octahedron, uneven bonds, angles 83 to 96°]", "Br1, Br4, Br5, Br9 and Br11": "1 Mo at 2.42 to 2.50 Å", "Br2 and Br8": "1 Mo at 2.51 to 2.52 Å and 1 K at 3.38 to 3.41 Å", "Br3 and Br10": "1 Mo at 2.49 to 2.52 Å and 2 K at 3.40 to 3.77 Å", "Br6": "1 Mo at 2.65 Å and 4 K at 3.47 to 3.62 Å", "Br7": "2 Mo at 2.68 and 2.69 Å (97° apart)"}, "lowest_mixture_of_other_formulas": [{"formula": "MoBr3", "space_group": "R-3", "share_of_atoms": 0.571, "formation_energy_eV_per_atom": -0.895, "structure_is_by_analogy": true}, {"formula": "KBr3", "space_group": "Pnma", "share_of_atoms": 0.286, "formation_energy_eV_per_atom": -1.036, "structure_is_by_analogy": true}, {"formula": "Br2", "share_of_atoms": 0.143}], "energy_above_that_mixture_meV_per_atom": 109}, "notes_on_the_results": {"notes": ["DFT reaches this structure both by itself and after a learned potential has taken the relaxation's first steps. No distortion of lower symmetry was looked for, except any that an order of spins or orbitals brings, so the crystal may be unstable against one.", "The crystal's relaxation moved far from the starting structure.", "Through its 6 Br, Mo1 shares no corner. Through its 6 Br, Mo2 shares an edge with 1 Mo. That count leaves out K.", "The strongest bonds, judged by their lengths, form layers and separate Mo₂Br₁₀ groups, and the shortest contact between those is Br–Br at 3.34 Å.", "The magnetic order is undecided, since the lowest states are too close to rank with confidence.", "Occupations of the d shells' natural orbitals, out of 1 for each spin, with U = 2.7 eV on Mo: Mo1, majority 0.94, 0.88, 0.51, 0.47, 0.42 and minority 0.43, 0.41, 0.21, 0.16 × 2; Mo2, majority 0.90, 0.72, 0.60, 0.51, 0.47 and minority 0.43, 0.41, 0.23, 0.21, 0.17.", "The electrons with a U may settle in several states, and this is the lowest that a search found in this cell.", "The band gap is indirect, from a point near k = (0.15, 0.13, 0.03) to a point near k = (0.4, 0.46, 0.18). Both edges of the gap belong to the majority spin. The least direct gap within one spin lies at a point near k = (0.08, 0.05, 0.42). Here k is in the reciprocal axes of the conventional cell.", "A U works against bonds between atoms of Mo or W, and favours moments in their place. In our tests the U stretched the Mo–Mo pairs of four halides 0.6 to 0.7 Å beyond their measured lengths, which r²SCAN alone missed by 0.2 to 0.3. It stretched two other crystals' by 0.2, and left several as they were. In this crystal, atoms of Mo or W have moments, and their polyhedra share edges or faces. Not all such neighbours really bond. But if these do, their moments, their couplings and the gap may be false, and a form with shorter bonds may be more stable.", "The gap in r²SCAN+U+rVV10 may be too narrow, but a U on Mo or W can also open a gap in a crystal that is really a metal."]}, "run_times": {"relaxation_and_ground_state": ["The learned potential PET-MAD, first guess at the structure, which DFT may not use (28 atoms): 15 s on 4 vCPUs (Intel Xeon).", "r²SCAN+U+rVV10 single point, 66 runs: from 11 s (28 atoms, 9 k-points, spin-polarised, light settings) to 5.3 min (28 atoms, 24 k-points, spin-polarised, light settings) on 16 vCPUs (Intel Xeon), summing to 58 min.", "r²SCAN+U+rVV10 search for the lowest filling of the orbitals, 3 runs (28 atoms, 4 k-points, spin-polarised, light settings): 26 s to 9.4 min each on 16 vCPUs (Intel Xeon), summing to 16 min.", "r²SCAN+U+rVV10 relaxation, 5 runs (spin-polarised): from 34 s (28 atoms, 16 k-points, 2 steps) to 10 min (28 atoms, 24 k-points, 16 steps) on 16 vCPUs (Intel Xeon), summing to 18 min.", "r²SCAN+U+rVV10 single point with band energies, 3 runs (28 atoms, 60 k-points, spin-polarised): from 1.9 min (bands at 98 k-points) to 3.8 min (bands at 75 k-points) on 16 vCPUs (Intel Xeon), summing to 9.1 min.", "Together these used 27 vCPU-hours."]}}